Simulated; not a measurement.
{"formula": "Ac2Au3Al4Ge", "space_group": "P-4m2", "property": "plasma frequency and Fermi velocity", "method": {"name": "r²SCAN", "program": "The DFT code and BoltzTraP2 26.3.1", "known_error": "In our tests on 28 metals, its plasma frequencies missed the measured ones by 13% in the median and were mostly too high, most of all in the magnets Fe and FeSn, at 1.7 and 2.6 times the measured."}, "notes": ["BoltzTraP2 interpolated the bands from 1507 irreducible k-points. The sums over the Fermi surface are at 300 K, without spin–orbit coupling. The plasma frequency is Drude's, unscreened. All electrons are taken to have one mean free path λ, which isn't calculated. Correlations that make electrons heavier are left out."], "values": {"plasma_frequency_eV": 4.3, "rms_fermi_velocity_1e5_m_per_s": 6.5, "resistivity_times_mean_free_path_1e-16_ohm_m2": 18.0, "lowest_plasma_frequency_eV": 3.06, "highest_plasma_frequency_eV": 4.8, "resistivity_times_mean_free_path_along_best_axis_1e-16_ohm_m2": 14.6, "resistivity_times_mean_free_path_along_worst_axis_1e-16_ohm_m2": 33.1}, "structure": {"cell": {"a": 4.538, "c": 10.538}, "sites": [["Ac", "2g", 0, 0.5, 0.2477], ["Au", "1a", 0, 0, 0], ["Au", "2g", 0, 0.5, 0.6276], ["Al", "1c", 0.5, 0.5, 0.5], ["Al", "1d", 0, 0, 0.5], ["Al", "2g", 0, 0.5, 0.8717], ["Ge", "1b", 0.5, 0.5, 0]], "relaxed_in": "r²SCAN", "starting_structure": "a calculated one from the Alexandria database"}, "ground_state": {"method": "r²SCAN", "program": "dft", "energy_above_hull_meV_per_atom": 0, "magnetic_order": "none"}, "notes_on_the_results": {"notes": ["The plasma frequency is 4.80 eV in the ab plane and 3.06 along c, with a root mean square of 4.30. On their own k-mesh, these sums have 0.36 states per eV and atom at the Fermi level.", "The resistivity times λ is 14.6 × 10⁻¹⁶ Ω m² in the ab plane and 33.1 along c, with a harmonic mean of 18.0."]}, "run_times": {"this_property": ["r²SCAN single point with band energies (10 atoms, 196 k-points, bands at 42 k-points): 69 s on 4 vCPUs (Intel Xeon).", "r²SCAN single point with band energies, 8 runs (10 atoms, 196 k-points): from 27 s (bands at 320 k-points) to 3.2 min (bands at 1,507 k-points) on 16 vCPUs, summing to 9.4 min.", "BoltzTraP2, band interpolation and Boltzmann transport, 5 runs (10 atoms): from 4 s (4 bands, 42 irreducible k-points) to 22 s (5 bands, 1,507 irreducible k-points) on 4 vCPUs (AMD EPYC), summing to 45 s.", "Together these used 2.6 vCPU-hours."]}}